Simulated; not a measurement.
{"material": "amorphous SiO₂/largely crystalline HfO₂ with an oxide layer of 75% Zr and 25% Pr", "family": "dipole layers between amorphous silica and largely crystalline hafnia", "design": {"dopant": "Pr", "codopant": "Zr", "share": 75}, "added_cations_1e14_per_cm2": {"Pr": 1.81, "Zr": 5.44}, "method": "Learned potentials made this structure. NEP89 quenched the two films, and PET-MAD relaxed them, and then, with every mass set to 25 u, melted the middle of the stack at 5000 K, held it at 3200 K for 4.5 ps, cooled it to 1400 K in 9 ps and then to 100 K, and relaxed it. r²SCAN in our DFT code at 500 eV (PAW, Γ point, dipole correction) then relaxed it for up to 12 steps, towards 0.12 eV/Å. Atoms tagged 0 stayed where the potentials put them, and those tagged 2 moved as one body. The undoped stacks' and crystalline oxides' values were calculated beforehand in our DFT code, with the same PAW files. A threshold shift is the vacuum step of a blank, which is the same stack with a layer of HfO₂, less this stack's. The learned potential is poor for open 4f shells, so it melted La in place of Pr, and only the DFT relaxation tells the two apart. There Pr is trivalent, with its 4f electrons held in the core, so their levels are left out of the gap.", "check_against_measurements": "This method missed its check: for six elements, differences between mean shifts were 0.32 V off, where 0.25 was allowed and predicting no change gives 0.44. That supports a large change's direction, and not its size. The other quantities are unchecked. No measured shift was compared for Pr. No measured shift was compared for Zr.", "limits": "There is no silicon channel, gate metal or fixed charge, and the layer was put at the interface by hand. The potentials have no explicit long-range electrostatics. PET-MAD's energies favour large dipoles more than r²SCAN's do, so it probably exaggerates differences between layers. The slab's free faces can set its gap. The melt's height is fixed by an assumed volume for each oxide, which the added thickness mostly repeats.", "note": "This is one small glass. Its step scatters from glass to glass by 0.6 to 1.2 V, depending on the layer, so only the mean of many is a prediction. A state's shares are as our DFT code divides it among the atoms, and another division would give other shares.", "caution": "Some of these results are doubtful; see the notes after them.", "zero_of_the_shifts": "The blank only adds HfO₂ to HfO₂, which should shift nothing, yet its vacuum step lies 0.26 ± 0.05 V from that of the stack with no layer, for an unknown cause. So the zero of these shifts is unsure by about that much, and those from the blank were mostly more negative than the measured ones.", "threshold_shift_of_all_cells_V": {"mean": -0.261, "standard_error": 0.068, "cells": 128, "mean_from_the_stack_with_no_layer": 0.004}, "r2SCAN": {"vacuum_step_hafnia_less_silica_eV": -0.192, "slab_gap_eV": 3.814, "highest_filled_state_shares": {"O": 0.95, "Si": 0.0, "Hf": 0.05, "Pr": 0.0, "Zr": 0.0}, "lowest_empty_state_shares": {"O": 0.41, "Si": 0.04, "Hf": 0.04, "Pr": 0.02, "Zr": 0.49}, "threshold_shift_V": -1.367, "largest_force_left_eV_per_angstrom": 0.081, "dopants": {"Pr": {"effective_coordination_number": 4.11, "oxygen_bond_angstrom": 2.373, "share_of_its_oxygens_on_Si": 0.33, "share_of_its_oxygens_on_Hf": 0.33}, "Zr": {"effective_coordination_number": 4.61, "oxygen_bond_angstrom": 2.058, "share_of_its_oxygens_on_Si": 0.38, "share_of_its_oxygens_on_Hf": 0.46}}, "Si_O_Si_bridges": 43, "oxygens_on_one_Si": 10, "O_O_bonds": 0}, "structure_from_the_learned_potentials": {"cell_angstrom": [10.5, 10.5, 29.0], "elements": "O O Si O O O O Si Si O O Si O O O Si O O Si Si Si O O Si O O O Si O O Si Si O O O O O Si Si O O O Si Si O O Si O O Si O O O O O O O O O Si O Si Si O O O O Si Si O O Si O Hf O Hf O Hf Hf O O Hf Hf O O O O Hf O O O O O O O Hf O Hf O Hf O Hf O O Hf O O Hf O O O Hf O Hf O O O O O Hf O O O Hf O O O O Hf Hf O Hf Hf Hf O O O Hf O O O O O Hf Pr O O O O O Zr O O Zr O O O Zr Zr O O O O Zr Pr O Zr", "tags": "01110100010100111001001000001100110001001010111011101010000110101111011111221112112122221122211211111212211122222222111112111212122112122221122211111111111111111111111", "positions_angstrom": [[2.293, 9.936, 7.017], [7.583, 10.34, 10.027], [5.171, 7.487, 11.601], [2.562, 5.687, 10.306], [10.026, 10.475, 7.222], [7.744, 7.515, 9.714], [7.614, 9.796, 5.913], [3.198, 8.731, 6.423], [0.568, 2.601, 8.49], [3.829, 1.832, 12.56], [9.346, 1.275, 5.125], [3.984, 0.502, 11.653], [1.461, 1.271, 8.498], [9.196, 4.045, 5.257], [4.961, 4.234, 12.803], [6.815, 6.142, 9.534], [8.909, 8.766, 11.735], [6.15, 9.936, 8.069], [1.002, 10.329, 7.917], [5.704, 5.421, 13.68], [3.392, 6.002, 7.299], [3.493, 7.612, 7.576], [7.221, 4.998, 13.313], [0.441, 7.893, 5.622], [5.853, 1.203, 6.107], [0.282, 7.858, 7.264], [1.754, 5.787, 7.365], [6.083, 5.442, 6.564], [6.313, 8.682, 11.58], [5.163, 0.516, 10.519], [0.398, 6.431, 8.074], [9.341, 2.633, 6.046], [5.336, 6.882, 13.102], [3.698, 3.452, 10.705], [2.081, 8.043, 5.35], [0.166, 2.857, 6.948], [4.703, 9.292, 5.941], [2.995, 4.333, 9.566], [6.062, 10.117, 6.452], [10.09, 9.16, 5.041], [1.0, 6.136, 15.882], [6.029, 2.026, 8.568], [9.946, 9.304, 12.861], [9.2, 10.286, 5.817], [0.666, 9.739, 9.445], [1.634, 3.664, 9.031], [1.156, 0.16, 10.71], [9.614, 5.577, 7.479], [0.397, 4.445, 11.32], [3.565, 3.422, 12.371], [9.788, 2.774, 9.474], [6.267, 6.156, 8.007], [5.514, 6.414, 10.47], [4.55, 5.86, 6.098], [2.742, 0.172, 10.694], [10.116, 6.56, 5.111], [7.469, 5.895, 5.791], [5.995, 3.833, 6.568], [8.076, 2.392, 7.026], [6.222, 0.509, 9.306], [4.077, 9.893, 12.841], [9.087, 5.544, 5.902], [10.233, 2.976, 11.036], [3.85, 4.76, 8.269], [0.838, 9.712, 12.04], [0.124, 8.259, 13.893], [7.383, 4.75, 10.13], [1.087, 5.88, 10.912], [6.465, 2.39, 7.05], [9.05, 2.997, 12.104], [0.26, 6.533, 9.657], [7.688, 8.827, 10.669], [6.416, 4.492, 20.289], [6.259, 1.115, 16.933], [4.637, 0.547, 21.949], [8.129, 1.809, 23.528], [1.577, 10.375, 18.151], [1.144, 5.476, 19.752], [3.238, 3.28, 18.277], [6.375, 2.96, 23.957], [4.199, 7.462, 18.81], [6.206, 8.368, 18.688], [9.875, 4.395, 22.426], [5.436, 5.504, 15.276], [4.636, 5.797, 21.944], [9.882, 0.518, 23.902], [1.126, 0.552, 21.945], [4.631, 7.056, 23.525], [10.326, 2.596, 15.794], [5.597, 8.075, 16.638], [9.885, 8.21, 23.955], [8.132, 8.525, 22.142], [4.634, 8.524, 22.137], [5.989, 9.771, 20.23], [8.281, 7.792, 18.867], [4.63, 1.809, 23.528], [7.212, 10.103, 18.022], [4.904, 5.701, 19.73], [3.649, 7.867, 11.37], [2.575, 8.68, 18.827], [2.744, 2.142, 16.789], [1.127, 1.81, 23.527], [9.437, 1.048, 17.64], [1.126, 3.276, 22.136], [1.128, 7.06, 23.522], [2.882, 9.895, 20.38], [7.706, 0.589, 15.559], [9.986, 3.066, 17.843], [6.386, 0.519, 23.9], [4.629, 3.271, 22.133], [2.878, 5.767, 23.888], [9.882, 9.647, 22.429], [8.125, 5.802, 21.945], [2.878, 4.39, 22.423], [8.126, 3.276, 22.138], [1.12, 5.8, 21.942], [4.04, 5.079, 17.778], [3.017, 4.724, 20.206], [9.894, 9.097, 16.633], [9.127, 9.588, 18.425], [1.203, 7.27, 19.022], [2.879, 8.207, 23.954], [10.441, 2.363, 19.625], [4.564, 0.669, 19.842], [9.811, 5.061, 20.279], [6.38, 5.767, 23.901], [6.591, 1.877, 12.452], [6.379, 8.209, 23.959], [2.986, 0.237, 16.454], [6.385, 9.642, 22.431], [8.137, 0.552, 21.947], [1.079, 0.855, 19.912], [7.926, 5.816, 19.722], [6.378, 4.394, 22.428], [6.736, 2.94, 16.405], [9.877, 2.961, 23.955], [2.879, 0.518, 23.896], [8.131, 7.057, 23.529], [2.878, 2.959, 23.953], [6.298, 7.084, 20.303], [10.113, 9.881, 20.144], [1.131, 8.527, 22.131], [9.876, 5.768, 23.898], [2.882, 9.643, 22.428], [6.477, 0.095, 13.672], [2.937, 7.576, 14.558], [6.466, 6.012, 18.098], [8.83, 5.141, 15.536], [1.376, 10.348, 15.298], [9.259, 0.011, 13.643], [0.945, 8.036, 15.742], [5.123, 2.119, 18.525], [2.841, 1.951, 19.793], [7.172, 3.624, 11.866], [0.643, 1.624, 11.214], [2.716, 8.429, 16.808], [8.5, 4.35, 18.187], [4.191, 6.861, 16.462], [9.818, 0.626, 15.625], [1.196, 6.795, 12.195], [4.27, 10.102, 18.131], [2.336, 3.962, 13.197], [4.878, 0.524, 15.619], [7.244, 4.81, 16.528], [0.288, 4.609, 14.396], [1.251, 4.143, 18.184], [2.452, 8.329, 12.849]]}, "structure_after_r2SCAN": {"cell_angstrom": [10.5, 10.5, 29.0], "elements": "O O Si O O O O Si Si O O Si O O O Si O O Si Si Si O O Si O O O Si O O Si Si O O O O O Si Si O O O Si Si O O Si O O Si O O O O O O O O O Si O Si Si O O O O Si Si O O Si O Hf O Hf O Hf Hf O O Hf Hf O O O O Hf O O O O O O O Hf O Hf O Hf O Hf O O Hf O O Hf O O O Hf O Hf O O O O O Hf O O O Hf O O O O Hf Hf O Hf Hf Hf O O O Hf O O O O O Hf Pr O O O O O Zr O O Zr O O O Zr Zr O O O O Zr Pr O Zr", "tags": "01110100010100111001001000001100110001001010111011101010000110101111011111221112112122221122211211111212211122222222111112111212122112122221122211111111111111111111111", "positions_angstrom": [[2.293, 9.936, 7.017], [7.579, 10.358, 10.017], [5.096, 7.569, 11.502], [2.564, 5.679, 10.314], [10.026, 10.475, 7.222], [7.741, 7.536, 9.692], [7.614, 9.796, 5.913], [3.198, 8.731, 6.423], [0.568, 2.601, 8.49], [3.78, 1.863, 12.57], [9.346, 1.275, 5.125], [3.974, 0.55, 11.648], [1.461, 1.271, 8.498], [9.196, 4.045, 5.257], [4.909, 4.263, 12.857], [6.811, 6.168, 9.53], [8.917, 8.77, 11.7], [6.15, 9.936, 8.069], [1.002, 10.329, 7.917], [5.625, 5.538, 13.623], [3.392, 6.002, 7.299], [3.493, 7.612, 7.576], [7.14, 5.184, 13.188], [0.441, 7.893, 5.622], [5.853, 1.203, 6.107], [0.282, 7.858, 7.264], [1.754, 5.787, 7.365], [6.083, 5.442, 6.564], [6.309, 8.699, 11.562], [5.136, 0.519, 10.494], [0.398, 6.431, 8.074], [9.341, 2.633, 6.046], [5.124, 6.943, 12.999], [3.74, 3.471, 10.707], [2.081, 8.043, 5.35], [0.166, 2.857, 6.948], [4.703, 9.292, 5.941], [3.004, 4.327, 9.573], [6.062, 10.117, 6.452], [10.09, 9.16, 5.041], [0.998, 6.344, 15.868], [6.029, 2.026, 8.568], [9.921, 9.344, 12.839], [9.2, 10.286, 5.817], [0.681, 9.741, 9.441], [1.647, 3.652, 9.035], [1.136, 0.192, 10.707], [9.614, 5.577, 7.479], [0.355, 4.467, 11.286], [3.538, 3.453, 12.375], [9.774, 2.796, 9.448], [6.267, 6.156, 8.007], [5.489, 6.456, 10.426], [4.55, 5.86, 6.098], [2.716, 0.267, 10.696], [10.116, 6.56, 5.111], [7.469, 5.895, 5.791], [5.995, 3.833, 6.568], [8.076, 2.392, 7.026], [6.213, 0.517, 9.306], [4.094, 9.928, 12.82], [9.087, 5.544, 5.902], [10.176, 3.002, 11.026], [3.85, 4.76, 8.269], [0.827, 9.733, 12.025], [0.079, 8.299, 13.871], [7.369, 4.768, 10.094], [1.088, 5.88, 10.913], [6.465, 2.39, 7.05], [8.992, 3.062, 12.088], [0.278, 6.554, 9.654], [7.683, 8.842, 10.657], [6.407, 4.806, 20.17], [6.262, 1.413, 16.818], [4.621, 0.876, 21.839], [8.113, 2.138, 23.418], [1.569, 10.657, 18.034], [1.131, 5.765, 19.645], [3.216, 3.549, 18.148], [6.359, 3.289, 23.847], [4.192, 7.747, 18.674], [6.187, 8.674, 18.57], [9.859, 4.723, 22.316], [5.42, 5.71, 15.215], [4.62, 6.125, 21.834], [9.866, 0.847, 23.792], [1.109, 0.881, 21.834], [4.615, 7.385, 23.415], [10.326, 2.872, 15.655], [5.587, 8.366, 16.492], [9.868, 8.538, 23.845], [8.116, 8.854, 22.032], [4.617, 8.852, 22.026], [5.973, 10.084, 20.109], [8.27, 8.092, 18.764], [4.613, 2.138, 23.418], [7.2, 10.403, 17.904], [4.89, 5.998, 19.632], [3.597, 8.014, 11.202], [2.575, 8.975, 18.72], [2.736, 2.4, 16.658], [1.11, 2.138, 23.417], [9.44, 1.321, 17.488], [1.11, 3.605, 22.025], [1.112, 7.388, 23.412], [2.866, 10.201, 20.267], [7.702, 0.866, 15.448], [9.967, 3.353, 17.72], [6.369, 0.847, 23.79], [4.612, 3.599, 22.023], [2.862, 6.096, 23.777], [9.865, 9.975, 22.318], [8.108, 6.131, 21.835], [2.861, 4.718, 22.313], [8.11, 3.604, 22.027], [1.104, 6.129, 21.832], [4.029, 5.344, 17.68], [2.999, 5.034, 20.105], [9.867, 9.352, 16.539], [9.106, 9.881, 18.319], [1.213, 7.551, 18.902], [2.863, 8.536, 23.843], [10.399, 2.632, 19.491], [4.545, 0.966, 19.73], [9.798, 5.366, 20.171], [6.363, 6.096, 23.791], [6.522, 1.94, 12.381], [6.363, 8.537, 23.848], [2.968, 0.494, 16.328], [6.368, 9.971, 22.321], [8.121, 0.88, 21.836], [1.069, 1.149, 19.803], [7.915, 6.138, 19.624], [6.361, 4.722, 22.318], [6.788, 3.227, 16.325], [9.86, 3.289, 23.845], [2.863, 0.846, 23.785], [8.114, 7.385, 23.419], [2.862, 3.287, 23.843], [6.274, 7.397, 20.188], [10.102, 10.182, 20.027], [1.115, 8.855, 22.021], [9.859, 6.097, 23.787], [2.866, 9.971, 22.318], [6.444, 0.15, 13.68], [2.921, 7.703, 14.522], [6.446, 6.332, 17.981], [8.783, 5.435, 15.369], [1.353, 10.561, 15.181], [9.206, 0.059, 13.578], [0.917, 8.242, 15.73], [5.098, 2.401, 18.39], [2.816, 2.258, 19.672], [7.109, 3.691, 11.858], [0.565, 1.634, 11.209], [2.708, 8.709, 16.704], [8.526, 4.684, 18.07], [4.196, 7.119, 16.396], [9.816, 0.882, 15.507], [1.205, 6.769, 12.221], [4.24, 10.383, 18.022], [2.279, 4.02, 13.124], [4.889, 0.783, 15.51], [7.25, 5.113, 16.443], [0.285, 4.861, 14.315], [1.231, 4.4, 18.093], [2.458, 8.362, 12.791]]}, "notes_on_the_results": {"known_limit": "Where our DFT code holds a lanthanide's 4f shell in the core, it uses pslibrary's PAW files with an added f projector. That projector was set by agreement with VASP, so a repeat in VASP isn't wholly independent. "}, "run_times": ["melt and quench of 2 cells with the learned potential PET-MAD, 64 runs (167 atoms): 2,138 to 7,939 s each on 4 vCPUs (AMD EPYC, Intel Xeon).", "r²SCAN relaxation in our DFT code, 128 runs (167 atoms): 136 to 1,283 s each on 16 vCPUs (AMD EPYC, Intel Xeon).", "HSE06 single point in our DFT code, 4 runs (167 atoms): 531 to 1,352 s each on 16 vCPUs (AMD EPYC, Intel Xeon)."]}